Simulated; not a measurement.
{"formula": "YPtZnGe2", "space_group": "I-4m2", "property": "orbital make-up of the electronic states", "method": {"name": "r²SCAN, with Löwdin's projections of the states", "program": "our DFT code", "known_error": "In our tests on 61 crystals, our DFT code and VASP agreed within 0.05 eV on a centre and 1 point on a share nine times in ten, but another choice of orbitals often changes a share by 10 to 60% of itself, and typically moves a centre by 0.1 eV, or by 0.3 for an early metal's d and 0.7 for a metal's p."}, "notes": ["Our DFT code projects the states on free atoms' orbitals, made orthogonal by Löwdin's method, and our own script averages over energy, so counts and shares are approximate.", "A shell's centre is the mean energy of the middle 80% of its filled states, over all its element's atoms, and its marks are the means around their 10% and 90% points. Its count includes its share of the bonds, so a formally empty shell has one too.", "In our tests against measurement (in arXiv:1505.05245 and arXiv:2007.11150), r²SCAN put the d states of Zn and Cd 1.6 to 3.2 eV too high.", "Energies are from the Fermi level, and states are counted down to −12 eV, or −17 for Y 4d, Zn 3d, Ge 4s and Ge 4p. A shell may have gaps between its marks, so its centre is a mean and needn't be a level. Weight in a distant band can pull a mark far out, and the centre too.", "Densities of states are of both spins, and are converged to about 5%, except beside narrow peaks and in dips. Those at the Fermi level are averaged over about 0.1 eV, so beside a steep edge they take in its tail.", "The rest of the states lies in shells that aren't named, such as most elements' outer s, or in no orbital, as between the atoms. Most metals' empty p shells aren't projected on, so their neighbours' counts and shares take in part of that weight.", "The d shell of Y is wide enough to take in part of the neighbours' states, so its weight in the filled states and at the Fermi level can be too high.", "These states are calculated without spin–orbit coupling, which would split Pt 5d."], "structure": {"cell": {"a": 4.102, "c": 10.68}, "sites": [["Y", "2a", 0, 0, 0], ["Pt", "2c", 0, 0.5, 0.25], ["Zn", "2d", 0, 0.5, 0.75], ["Ge", "4e", 0, 0, 0.3866]], "relaxed_in": "r²SCAN", "starting_structure": "a guess, made by putting other elements into a known structure and scaling its cell"}, "values": {"filled_shells": {"Y 4d": {"electrons_per_atom": 2.2, "centre_eV": -2.9, "lower_mark_eV": -8.8, "upper_mark_eV": -0.5}, "Pt 5d": {"electrons_per_atom": 9.1, "centre_eV": -4.06, "lower_mark_eV": -5.9, "upper_mark_eV": -1.9}, "Zn 3d": {"electrons_per_atom": 9.9, "centre_eV": -8.16, "lower_mark_eV": -8.5, "upper_mark_eV": -7.6}, "Ge 4s": {"electrons_per_atom": 1.4, "centre_eV": -9.9, "lower_mark_eV": -11.8, "upper_mark_eV": -3.7}, "Ge 4p": {"electrons_per_atom": 3.2, "centre_eV": -4.15, "lower_mark_eV": -7.9, "upper_mark_eV": -1.2}}, "states_at_the_fermi_level_per_eV_per_atom": 0.2, "mean_states_per_eV_per_atom_in_ranges_from_the_fermi_level": {"−1.5 to 0 eV": 0.34, "−0.3 to 0 eV": 0.22, "0 to 0.3 eV": 0.18, "0 to 1.5 eV": 0.31}, "shares_at_the_fermi_level_percent": {"Y 4d": 37, "Ge 4p": 32, "Pt 5d": 15, "Ge 4s": 5, "Zn 3d": 1, "the rest": 10}, "states_at_the_fermi_level_per_eV_per_atom_of_its_element": {"Y 4d": 0.37, "Pt 5d": 0.15, "Zn 3d": 0.008, "Ge 4s": 0.025, "Ge 4p": 0.16}}, "ground_state": {"method": "r²SCAN", "program": "our DFT code", "energy_above_hull_meV_per_atom": 49, "magnetic_order": "none"}, "notes_on_the_results": {"notes": ["Within 1.5 eV of the Fermi level the density of states, per eV and atom and averaged over about 0.1 eV, is highest (0.57) at −1.25 eV. Within 1.5 eV of the Fermi level it is lowest (0.15) at +0.35 eV."]}, "run_times": {"this_property": ["Our DFT code, r²SCAN single point with density of states (5 atoms, 9×9×9 k-mesh, 17×17×17 k-mesh for the density of states): 50 s on 4 vCPUs (AMD EPYC)."]}}